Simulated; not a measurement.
{"formula": "HfTi2Bi", "space_group": "P4/mmm", "property": "plasma frequency and Fermi velocity", "method": {"name": "r²SCAN", "program": "The DFT code and BoltzTraP2 26.3.1", "known_error": "In our tests on 28 metals, its plasma frequencies missed the measured ones by 13% in the median and were mostly too high, most of all in the magnets Fe and FeSn, at 1.7 and 2.6 times the measured."}, "notes": ["BoltzTraP2 interpolated the bands from 135 irreducible k-points. The sums over the Fermi surface are at 300 K, without spin–orbit coupling. The plasma frequency is Drude's, unscreened. All electrons are taken to have one mean free path λ, which isn't calculated. Correlations that make electrons heavier are left out.", "These are the figures of the magnetic order that is given, and can change much with that order.", "The remaining notes are on the crystal's structure and ground state.", "r²SCAN can give a metal moments that are too large, or that the real one lacks, and can choose the wrong order."], "values": {"plasma_frequency_eV": 2.46, "rms_fermi_velocity_1e5_m_per_s": 2.44, "resistivity_times_mean_free_path_1e-16_ohm_m2": 20.8, "lowest_plasma_frequency_eV": 2.36, "highest_plasma_frequency_eV": 2.65, "resistivity_times_mean_free_path_along_best_axis_1e-16_ohm_m2": 18.4, "resistivity_times_mean_free_path_along_worst_axis_1e-16_ohm_m2": 22.3}, "structure": {"cell": {"a": 3.573, "c": 6.342}, "sites": [["Hf", "1a", 0, 0, 0], ["Ti", "2h", 0.5, 0.5, 0.2549], ["Bi", "1b", 0, 0, 0.5]], "relaxed_in": "r²SCAN", "starting_structure": "a calculated one from the Alexandria database"}, "ground_state": {"method": "r²SCAN", "program": "dft", "energy_above_hull_meV_per_atom": 49, "magnetic_order": "antiferromagnetic"}, "notes_on_the_results": {"notes": ["The plasma frequency is 2.36 eV in the ab plane and 2.65 along c, with a root mean square of 2.46. On their own k-mesh, these sums have 0.79 states per eV and atom at the Fermi level.", "The resistivity times λ is 22.3 × 10⁻¹⁶ Ω m² in the ab plane and 18.4 along c, with a harmonic mean of 20.8."]}, "run_times": {"this_property": ["r²SCAN single point with band energies, 3 runs (8 atoms, 1,372 k-points, spin-polarised): from 34 s (bands at 60 k-points) to 39 s (bands at 320 k-points) on 16 vCPUs (AMD EPYC), summing to 1.8 min.", "BoltzTraP2, band interpolation and Boltzmann transport, 2 runs (8 atoms, 16 bands): 6 s (60 irreducible k-points) and 6 s (135 irreducible k-points) on 4 vCPUs (AMD EPYC).", "Together these used 30 vCPU-minutes."]}}